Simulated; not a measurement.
{"formula": "Sc3Ni2Si4", "space_group": "Pnma", "property": "Bader charges", "method": {"name": "r²SCAN, with Bader's analysis of the density", "program": "our DFT code", "known_error": "In our tests on over 100 crystals, our DFT code's and VASP's mean charges of an element differed by 0.01 e in the median, and by about 0.3 e at most, in perchlorates, where our DFT code's match a calculation with all the electrons."}, "notes": ["Sites are numbered by element in the order of the structure's list, and are given only where an element's atoms differ by 0.05 e or more.", "A Bader charge is not an oxidation state: in a salt it's usually smaller, and in an alloy it also counts how the atoms share the space.", "Our own script averages the atoms' charges, and gives any maximum of the density on a bond between two like atoms of a non-metal or metalloid to those atoms.", "Electrons between the atoms, as in an electride, count as an atom's unless the density has a maximum there."], "values": {"mean_charges_e": {"Sc": 1.53, "Ni": -0.79, "Si": -0.76}, "charges_of_unlike_sites_e": {"Si1": -0.5, "Si2": -0.56, "Si3": -1.01, "Si4": -0.97}, "mean_basin_volumes_Å3": {"Sc": 10.9, "Ni": 15.0, "Si": 18.7}}, "structure": {"cell": {"a": 11.653, "b": 3.965, "c": 11.911}, "sites": [["Sc", "4c", 0.0187, 0.25, 0.1862], ["Sc", "4c", 0.2466, 0.25, 0.3497], ["Sc", "4c", 0.305, 0.25, 0.0799], ["Ni", "4c", 0.4111, 0.25, 0.5274], ["Ni", "4c", 0.4522, 0.25, 0.8654], ["Si", "4c", 0.0568, 0.25, 0.4668], ["Si", "4c", 0.1083, 0.25, 0.9371], ["Si", "4c", 0.1236, 0.25, 0.7343], ["Si", "4c", 0.3275, 0.25, 0.702]], "relaxed_in": "r²SCAN", "starting_structure": "a calculated one from the Materials Project"}, "ground_state": {"method": "r²SCAN", "program": "our DFT code", "energy_above_hull_meV_per_atom": 0, "magnetic_order": "none"}, "run_times": {"this_property": ["Our DFT code, r²SCAN single point with Bader charges (36 atoms, 162 k-points): 2.0 min on 16 vCPUs (Intel Xeon)."]}}